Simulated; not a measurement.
{"formula": "RbTl3U2S6", "space_group": "C2/m", "property": "refractive index and optical absorption", "method": {"name": "r²SCAN+rVV10 by independent particles, moved to HSE06's gap, without excitons, local fields, phonons or spin–orbit coupling", "program": "dft", "known_error": "We have no test on magnets, and in our tests on 54 other crystals with direct gaps over 1.2 eV, it missed the refractive index measured below the gap by 3% on average."}, "notes": ["Spin–orbit coupling, which is left out, splits a partly filled f shell, and may change the gap and this spectrum markedly.", "The onsets share the error of HSE06's gap. We have no test on such magnets, and in our tests on four magnetic dioxides of actinides HSE06 missed the measured gap by 0.3 eV on average.", "The remaining notes are on the crystal's structure and ground state.", "A partly filled 5f shell has several states in r²SCAN, and a calculation can end in one that is up to 0.1 eV per atom above the lowest, with another gap and another ranking of the magnetic orders.", "The ground state's moments on uranium are the spins alone, without the orbital moments that spin–orbit coupling brings. The real moments on uranium, and their order, may be quite different, or they may vanish.", "r²SCAN puts the filled 5f levels of uranium too high and the empty ones too low, so the real gap may be much wider than r²SCAN's.", "The ground state's two gaps alone don't show whether spin–orbit coupling has inverted the bands.", "With spin–orbit coupling a gap in r²SCAN+rVV10 is usually too narrow, unless the bands are inverted, so it needn't be nearer the real one than the gap without.", "r²SCAN+rVV10 can choose the wrong magnetic order, or give one to a crystal that really has none."], "caution": "Some of these results are doubtful; see the notes after them.", "structure": {"cell": {"a": 19.134, "b": 4.164, "c": 8.764, "beta": 102.34}, "sites": [["Rb", "2a", 0, 0, 0], ["Tl", "2c", 0, 0, 0.5], ["Tl", "4i", 0.3426, 0, 0.1683], ["U", "4i", 0.3247, 0, 0.6656], ["S", "4i", 0.1785, 0, 0.5557], ["S", "4i", 0.1856, 0, 0.1349], ["S", "4i", 0.4591, 0, 0.7219]], "relaxed_in": "r²SCAN+rVV10", "starting_structure": "a calculated one from the Alexandria database"}, "values": {"refractive_index_at_long_wavelengths": 2.45, "electronic_permittivity": 5.99, "refractive_index_at_589_nm": 2.66, "refractive_index_at_589_nm_by_polarisation": {"at 13° from c": 2.57, "at 25° from a": 2.71, "along b": 2.71}, "birefringence_at_long_wavelengths": 0.117, "birefringence_at_589_nm": 0.14, "abbe_number": null, "onset_of_direct_absorption_at_1_per_μm_eV": 2.31, "onset_above_band_gap_eV": 0.38, "onset_of_direct_absorption_at_10_per_μm_eV": 2.45, "direct_absorption_at_589_nm_per_μm": 0.096, "efficiency_of_an_ideal_solar_cell_0.5_μm_thick_by_direct_absorption_percent": 15.4}, "ground_state": {"method": "r²SCAN+rVV10", "program": "dft", "energy_above_hull_meV_per_atom": 46, "magnetic_order": "antiferromagnetic", "kind_of_order_is_decided_in_this_method": false}, "notes_on_the_results": {"notes": ["Every transition is moved up by 1.56 eV, which makes the least direct gap 1.93 eV, as in HSE06. That is also its band gap.", "The transition across r²SCAN+rVV10's least direct gap is forbidden or nearly so: its Kane energy 2|p|²/m is under 0.01 eV. No transition at that point up to 3.0 eV higher has a mean Kane energy of 1 eV.", "Direct absorption that is under 1 per μm, but can still matter in a thick piece, begins at the least direct gap of 1.93 eV.", "Some polarisation reaches 1 per μm at 1.93 eV, but from 1.99 to 2.26 eV none does, and only at 2.65 eV do they all. The first polarisation lies along b and the last at 36° from c, 90° apart. In between, the strongest absorption falls back to 0.09 per μm, at 2.04 eV.", "Up to 9 eV, the mean ε₂, smoothed by 0.1 eV, has peaks of 1.5 at 2.5 eV, 2.7 at 3.2 eV and 9.9 at 5.8 eV.", "Light of 589 nm lies above the direct gap, so the index there is the real part of a complex one, which we haven't tested and which can change fast with the wavelength. The mean index doesn't rise from 656 nm to 486, where it is 2.62 and 2.48, so it has no Abbe number.", "Sunlight (AM1.5G) offers 16.2 mA/cm² above the band gap of 1.93 eV, of which a film 500 nm thick on a mirror, with no reflection at its front, absorbs 10.3. With only the radiative loss of a perfect absorber with that gap, a film's efficiency would be 15.4%. That is as uncertain as the absorption near the edge.", "The shift exceeds the gap that it corrects, so the strength of the absorption near the edge is uncertain. Where that absorption is strong, the index is uncertain too, even at long wavelengths. In a magnet one shift for all transitions is crude, and those within an ion's own shell, which colour many such crystals, are missing. With Tl and uranium, spin–orbit coupling could lower the edge by anything from almost nothing to about 1.2 eV, and no value from this spectrum is corrected for that. If p, d or f levels of Tl and uranium form a band edge, spin–orbit coupling mixes them, which can brighten a weak or forbidden transition, though not one that parity forbids, and can shrink the spread between polarisations. r²SCAN+rVV10 misplaces the f levels of uranium, so the transitions from or to them are unreliable.", "A weaker band lies below the main absorption, and the onset at 1 per μm may be either's.", "The remaining notes are on the crystal's structure and ground state.", "The magnetic order is undecided, since the lowest states are too close to rank with confidence."]}, "run_times": {"this_property": ["HSE06 single point with band energies, 2 runs (24 atoms, 15 k-points, bands at 7 k-points, spin-polarised): 22 to 23 min each on 32 vCPUs.", "PBEsol+U single point, 2 runs (24 atoms, 6 k-points, spin-polarised): 53 s to 1.8 min each on 4 vCPUs.", "PBEsol+U search for the lowest filling of the orbitals (24 atoms, 6 k-points, spin-polarised, light settings): 14 min on 4 vCPUs (Intel Xeon).", "r²SCAN+rVV10 single point with independent-particle optics (24 atoms, 120 k-points, 169 empty bands, k·p interpolation between the k-points, spin-polarised): 52 min on 32 vCPUs (Intel Xeon).", "r²SCAN+rVV10 single point with independent-particle optics (24 atoms, 120 k-points, 1 k-point for the optics, 79 empty bands, spin-polarised): 18 min on 16 vCPUs (Intel Xeon).", "Together these used 57 vCPU-hours."]}}